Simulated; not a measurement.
{"formula": "Cu2ZnSiS4", "space_group": "Pmn2_1", "property": "relaxed structure and ground state", "method": {"name": "r²SCAN-L", "program": "VASP 6.6.1", "in_general": "The crystal is relaxed with density functional theory in VASP, a plane-wave PAW code, using r²SCAN-L, a meta-GGA functional that takes the density's Laplacian in place of the orbitals' kinetic energy, with spin. DFT starts from a learned potential's guess (PET-MAD or PET-OMat) where that lies near the starting structure, and from the starting structure too where the guess goes far. A few collinear magnetic orders are tried wherever a moment survives, and the relaxation keeps the starting symmetry unless such an order lowers it. All this is at 0 K, for perfectly ordered crystals, without zero-point energy, spin–orbit coupling, a Hubbard U or long-range dispersion forces. VASP gives the energies, forces and stresses, and our own optimiser moves the atoms and the cell, with the stress corrected for the finite cutoff. With moments it converges badly in VASP at these settings. In our tests on 16 small magnets a tenth of its runs failed, and only four crystals had a result after four or more hours on 16 CPUs. Four elements that it doesn't take here converged in it to energies that seem too low by over 0.1 eV per atom, and a compound could do the same.", "caveats": ["In our tests this functional took one or more elements, which it isn't run on, to energies that seem too low by over 0.1 eV per atom. A compound could do the same."]}, "values": {"volume_Å3_per_atom": 18.03, "density_g_per_cm3": 4.02, "formation_energy_eV_per_atom": -0.628, "band_gap_eV": 1.56, "least_direct_gap_eV": 1.56, "magnetic_order": "none"}, "structure": {"cell": {"a": 7.318, "b": 6.427, "c": 6.134}, "sites": [["Cu", "4b", 0.2477, 0.1725, 0], ["Zn", "2a", 0, 0.3493, 0.4895], ["Si", "2a", 0, 0.6706, 0.9883], ["S", "2a", 0, 0.3571, 0.8722], ["S", "2a", 0, 0.6803, 0.3378], ["S", "4b", 0.2369, 0.8341, 0.8711]], "relaxed_in": "r²SCAN-L", "starting_structure": "a measured one from the Crystallography Open Database", "before_relaxation": {"space_group": "Pmn2_1", "cell": {"a": 7.437, "b": 6.4, "c": 6.139}, "sites": [["Cu", "4b", 0.2474, 0.1743, 0], ["Zn", "2a", 0, 0.3475, 0.496], ["Si", "2a", 0, 0.6743, 0.9921], ["S", "2a", 0, 0.3611, 0.874], ["S", "2a", 0, 0.6784, 0.3411], ["S", "4b", 0.2373, 0.8276, 0.8783]]}}, "measured": ["Measured at an unlisted temperature: a = 7.437 Å, b = 6.400 Å and c = 6.139 Å (Rosmus and Aitken, Acta Crystallographica E, 2011; COD 2229829). The relaxed volume is 1.3% smaller. In the measured cell, the relaxed fractional coordinates put every atom within 0.05 Å of its measured place."], "notes_on_the_results": {"notes": ["Relaxed Cu₂ZnSiS₄: space group Pmn2_1, 16 atoms in the primitive cell, 18.03 Å³ per atom, 4.02 g/cm³", "Neighbours: Cu has 4 S (1 at 2.28, 2 at 2.30 and 1 at 2.32 Å) [CuS₄ tetrahedron, angles 105 to 114°]. Zn has 4 S (1 at 2.32, 1 at 2.35 and 2 at 2.37 Å) [ZnS₄ tetrahedron]. Si has 4 S (2 at 2.14 and 2 at 2.15 Å) [SiS₄ tetrahedron]. S1 has 1 Si at 2.14 Å, 2 Cu at 2.30 Å and 1 Zn at 2.35 Å. S2 has 1 Si at 2.14 Å, 2 Cu at 2.30 Å and 1 Zn at 2.32 Å. S3 has 1 Si at 2.15 Å, 2 Cu at 2.28 and 2.32 Å and 1 Zn at 2.37 Å. The shortest Cu–Zn distance is 3.59 Å, Cu–Cu 3.62 Å, Cu–Si 3.66 Å and Zn–Si 3.66 Å.", "Formation energy: −0.628 eV per atom, from fcc Cu (space group Fm-3m), hcp Zn (space group P6_3/mmc), Si (space group Fd-3m) and orthorhombic S₈ (space group Fddd).", "Magnetism: no moments survive from a start with parallel spins.", "Band gap (r²SCAN-L): 1.56 eV, direct, at Γ."]}, "run_times": {"this_calculation": ["VASP, r²SCAN-L single point (16 atoms, 3×3×3 k-mesh, spin-polarised, light settings): 3.0 min on 4 vCPUs (AMD EPYC).", "VASP, r²SCAN-L single point (16 atoms, 72 k-points): 3.6 min on 16 vCPUs (AMD EPYC).", "The learned potential PET-OMat, finite-difference Hessian to precondition DFT's relaxation (16 atoms): 9 s on 4 vCPUs (Intel Xeon).", "VASP, r²SCAN-L relaxation (16 atoms, 3×3×3 k-mesh, 3 steps): 3.5 min on 16 vCPUs (AMD EPYC).", "VASP, r²SCAN-L single point with band energies (16 atoms, 36 k-points, bands at 76 k-points): 5.1 min on 16 vCPUs (AMD EPYC).", "Together these used 3.5 vCPU-hours."]}}